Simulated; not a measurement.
{"formula": "Sr4Au3Bi", "space_group": "I4/mmm", "property": "Bader charges", "method": {"name": "r²SCAN, with Bader's analysis of the density", "program": "our DFT code", "known_error": "In our tests on over 100 crystals, our DFT code's and VASP's mean charges of an element differed by 0.01 e in the median, and by about 0.3 e at most, in perchlorates, where our DFT code's match a calculation with all the electrons."}, "notes": ["Sites are numbered by element in the order of the structure's list, and are given only where an element's atoms differ by 0.05 e or more.", "A Bader charge is not an oxidation state: in a salt it's usually smaller, and in an alloy it also counts how the atoms share the space.", "Our own script averages the atoms' charges, and gives any maximum of the density on a bond between two like atoms of a non-metal or metalloid to those atoms.", "Electrons between the atoms, as in an electride, count as an atom's unless the density has a maximum there.", "The values leave out spin–orbit coupling."], "structure": {"cell": {"a": 5.538, "c": 15.486}, "sites": [["Sr", "8g", 0, 0.5, 0.129], ["Au", "2a", 0, 0, 0], ["Au", "4e", 0, 0, 0.2452], ["Bi", "2b", 0, 0, 0.5]], "relaxed_in": "r²SCAN", "starting_structure": "a calculated one from the Alexandria database"}, "values": {"mean_charges_e": {"Sr": 1.37, "Au": -1.32, "Bi": -1.55}, "charges_of_unlike_sites_e": {"Au1": -1.15, "Au2": -1.4}, "mean_basin_volumes_Å3": {"Sr": 20.1, "Au": 37.3, "Bi": 45.1}}, "ground_state": {"method": "r²SCAN", "program": "our DFT code", "energy_above_hull_meV_per_atom": 80, "magnetic_order": "none"}, "run_times": {"this_property": ["Our DFT code, r²SCAN single point with Bader charges (8 atoms, 392 k-points): 18 s on 4 vCPUs (AMD EPYC)."]}}